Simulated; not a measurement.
{"property": "binding of a point defect to a dislocation", "host": "BN", "host_structure": "zinc-blende", "dislocation": "perfect screw dislocation", "burgers_vector": "1/2⟨110⟩, 2.55 Å long", "line": "⟨110⟩", "form": "another bonding, which relaxed from the start 'shuffle set, in the middle of a six-membered ring' (rings as seen along the line)", "defect": "O in place of N", "series": ["Substitutes for N, and its vacancy, at the perfect screw dislocation (glide set) in c-BN, by defect", "O in place of N at the dislocations of c-BN, by dislocation"], "definition": "The defect's energy in the perfect crystal less that at its best place found at the core, each over the same cell without it, so that a positive value means attraction. The defect is defined by the atoms added and removed, and may take any shape. The main value has the Fermi level at the middle of each method's own gap, and on each side the charge that HSE06 makes stable there, among those found. The cores' own bands keep their filling.", "cell": "A periodic cell of 576 atoms, 10.2 Å long along the line, has two straight dislocations of opposite sign. Each lies 13 Å from the nearest other, and the cell was strained to cancel its mean stress, except along the line. They were begun undissociated, and the cell is too small for widely split partials. One dislocation takes the defect.", "method": "Plane-wave PAW DFT in our DFT code, at 0 K, with no vibrations or spin–orbit coupling. Every run has a cutoff of 330 eV (the middle of its fade, and below the program's default for many elements) and Gaussian smearing of 0.01 eV. r²SCAN relaxed the structures, at its own lattice. The values in HSE06 and a dielectric-dependent r²SCAN hybrid (22.4% exact exchange, which is 1/ε∞ in r²SCAN) are single points on those. Each supercell's energy follows our DFT code's search for lower electronic states, magnetic ones included. The reference is a perfect supercell of 576 atoms with the same length along the line. Forces are under 0.02 eV/Å, at the k-point (¼, ¼, ¼). Charged cells have Kumagai and Oba's correction, with r²SCAN's static permittivity (a mean of 6.9), and the two cells are aligned by the potential at the atoms farthest from the cores. A charge counts only where our own test finds its carriers bound to the defect, and not spread through the cell or along a core. A carrier that only a hybrid's own relaxation would trap is missed.", "search": "At the core the learned potential PET-MAD made 53 relaxations, from unlike sites and from random leaps. At each charge of the main search another learned potential relaxed 29 starts. DFT relaxed 11 structures: the lowest of those and some sites picked for their strain or bonding, and at other charges its own lowest and some with a bond opened. The perfect crystal was searched likewise, with 11 in DFT.", "known_errors": "This kind of calculation missed its small check against measurements. In Si, r²SCAN binds neutral O 44% and neutral B 90% more strongly than measured, and neutral Au 53% more weakly, though measurements average over sites. A weaker check of sites, mostly against images of nitride alloys, passed with 9 of 10: in eight cases in GaN, AlN and diamond (four from one experiment) r²SCAN puts the solute on the observed side of the core, as its size alone would, and in GaN it picks the dislocation that gathers more Al, but not the one that gathers more Mg. Binding energies in other hosts, and the charge levels, are unchecked. In 15 repeats, a cell with 1.8 times the atoms changed r²SCAN's binding by 0.025 eV (3%) on average, and by up to 0.08 eV (20%) for a charged dopant in GaAs. In 5, a longer line changed it by 0.016 eV (1%) on average. In 29 random cases, two searches from different seeds, one twice as wide and neither with exchanges of atoms, gave main values within 0.05 eV in 25. For a vacancy and an interstitial in SiC they differed by 0.6 and 0.7 eV (19 and 66%). In 6 cases the energy at some charge differed by over 0.1 eV, so the other charges and the levels are less sure. On 67 bindings in 14 semiconductors, r²SCAN in VASP differed by 0.024 eV (2%) on average, and at most by 0.18 eV (43%), for Cu in InP. That leaves out five in which VASP ended in another spin state, and those in which it gave no value. In 58 tests of r²SCAN, PBEsol and RPBE on small cells, these settings gave forces within 0.5% of those at 600 eV with the default cores.", "charge": {"at_the_core": 1, "in_the_perfect_crystal": 1}, "binding_energy_eV": {"r²SCAN": 1.49, "HSE06": 1.55, "dielectric-dependent r²SCAN hybrid": 1.55}, "agreement": "All find attraction. They span 0.06 eV, or 4% of their mean size.", "by_charge": {"+1": {"r²SCAN at the core": "3 B at 1.37–1.56 Å, 0.0 μB", "r²SCAN in the perfect crystal": "4 B at 1.65 Å, 0.0 μB", "binding_eV": {"r²SCAN": 1.49, "HSE06": 1.55}}, "0": {"r²SCAN at the core": "3 B at 1.43–1.53 Å, 1.0 μB", "r²SCAN in the perfect crystal": "3 B at 1.54 Å, 1.0 μB", "binding_eV": {"r²SCAN": 3.66, "HSE06": 3.76}}, "−1": {"r²SCAN at the core": "3 B at 1.49–1.51 Å, 0.0 μB", "r²SCAN in the perfect crystal": "3 B at 1.53–1.54 Å, 0.0 μB", "binding_eV": {"r²SCAN": 5.64, "HSE06": 5.73}}, "−3": {"r²SCAN at the core": "changes the other dislocation's bonds, probably by passing carriers to it", "r²SCAN in the perfect crystal": "not calculated"}}, "charge_levels": {"about": "Transitions between the charges that count, in eV above the perfect crystal's valence edge, so with no shallow, hydrogen-like ones. HSE06 has only the charges that r²SCAN makes stable, or nearly so, in or near its gap, at the core or in the crystal. The core's are given only within the window in which the clean core stays neutral, as judged by the clean array's bands and by opening or forming a bond to trap two carriers, with like trials of one.", "r²SCAN": {"crystal's_gap": 5.0, "in_the_perfect_crystal": {"+1/0": 4.79, "0/−1": 4.84}, "window": [1.66, 3.68], "at_the_core": {"+1/0": 2.62, "0/−1": 2.86}, "binding_eV_with_the_Fermi_level_at_the_window's_ends": [1.49, 3.37]}, "HSE06": {"crystal's_gap": 5.79, "in_the_perfect_crystal": {"+1/−1": 5.4}, "window": [1.71, 4.51], "at_the_core": {"+1/0": 3.23, "0/−1": 3.39}, "binding_eV_with_the_Fermi_level_at_the_window's_ends": [1.55, 3.95]}}, "by_place": {"about": "r²SCAN's binding at each unlike place that it relaxed, with the charge +1 there and in the perfect crystal.", "columns": ["x from the core's middle (Å)", "y", "the clean site's volume (% over the crystal's)", "nearest atoms", "binding (eV)"], "rows": [[0.6, -0.4, 11.2, "3 B at 1.37–1.56 Å", 1.49], [2.0, 1.7, 4.9, "3 B at 1.43–1.57 Å", 1.07], [2.8, -0.4, -1.1, "3 B at 1.53–1.54 Å", 0.95], [-6.2, -6.5, 0.4, "4 B at 1.65–1.66 Å", 0.02, "between the dislocations"]]}, "structures_in_r²SCAN": {"about": "Of the main states. Atoms are given in Å from the guest, with z along the line, and at the core y normal to {111}. The crystal's nearest neighbours are 1.56 Å apart. A Löwdin charge depends on its basis, and suits only a comparison of the two places.", "clean_core": {"period_ang": 2.55, "in_5.11_ang_of_line": {"rings_of_3_4_5_or_7_atoms": {}, "atoms_without_their_four_usual_neighbours": {"B bonded to 3 N": 2, "N bonded to 3 B": 2}}, "shortest_and_longest_bonds_ang": {"B–N": [1.35, 1.72]}, "least_and_greatest_bond_angle_deg": [99, 122]}, "at_the_core": {"ang_from_the_core's_middle": 0.7, "clean_site's_Voronoi_volume_percent_over_the_crystal's": 11.2, "clean_site's_neighbours": {"B": 3}, "electron's_potential_energy_at_the_clean_site_over_the_far_atoms'_eV": 1.32, "nearest_atoms": "3 B at 1.37–1.56 Å", "ang_off_its_site": 0.02, "host_atoms_that_moved_over_0.3_bonds": 0, "Lowdin_charge_e": -0.29, "moment_added_to_the_cell_muB": 0.0, "charge_correction_eV": 0.17, "atoms": ["O 0.00 0.00 0.00", "B -1.12 0.79 0.00", "B 1.41 0.61 0.25", "B -0.08 -1.54 -0.25", "N 2.11 0.08 -1.08", "N 0.66 -2.01 1.08", "N -2.42 0.18 0.29", "N -1.01 2.22 -0.29", "N -0.03 0.01 -2.51", "N -0.02 0.02 2.51", "N -1.57 -1.94 -0.55", "N 1.27 2.15 0.55", "N 2.13 0.08 1.45", "N 0.67 -2.03 -1.45", "B 1.34 0.60 -2.31", "B -0.09 -1.46 2.32"]}, "in_the_perfect_crystal": {"nearest_atoms": "4 B at 1.65 Å", "ang_off_its_site": 0.0, "host_atoms_that_moved_over_0.3_bonds": 0, "Lowdin_charge_e": -0.29, "moment_added_to_the_cell_muB": 0.0, "charge_correction_eV": 0.17, "atoms": ["O 0.00 0.00 0.00", "B -0.78 0.55 -1.34", "B -0.78 0.55 1.34", "B 1.55 0.55 0.00", "B 0.00 -1.65 0.00", "N -0.74 2.07 1.27", "N -2.20 0.00 1.27", "N -0.74 2.07 -1.27", "N -2.20 0.00 -1.27", "N 1.47 2.07 0.00", "N -1.47 -2.08 0.00", "N 2.20 0.00 1.27", "N 0.00 0.00 2.54", "N 2.20 0.00 -1.27", "N 0.73 -2.08 1.27", "N 0.73 -2.08 -1.27", "N 0.00 0.00 -2.54"]}}, "run_times": ["r²SCAN relaxation of the host alone in the dipole's cell, with a search for lower electronic states, in our DFT code (576 atoms): 15 s on one H100.", "a search of a defect's sites and shapes, with the learned potential PET-MAD, 2 runs (576 atoms): 288 to 461 s each on 16 vCPUs (AMD EPYC 9755).", "r²SCAN relaxation of the defect in the dipole's cell, with a search for lower electronic states, in our DFT code, 11 runs (576 atoms): 15 to 32 s each on one H100.", "relaxations with a learned potential, and not DFT, 8 runs (576 atoms): 4 to 11 s each on one shared H100.", "r²SCAN relaxation of the host after the guest has left, in the dipole's cell, with a search for lower electronic states, in our DFT code, 2 runs (576 atoms): 17 to 23 s each on one H100.", "HSE06 single point of the defect in the dipole's cell, with a search for lower electronic states, in our DFT code, 3 runs (576 atoms): 24 to 29 s each on one H100.", "HSE06 single point of the host alone in the dipole's cell, with a search for lower electronic states, in our DFT code (576 atoms): 22 s on one H100.", "r²SCAN relaxation of carriers that the clean core traps, in the dipole's cell, with a search for lower electronic states, in our DFT code, 8 runs (576 atoms): 23 to 86 s each on one H100.", "HSE06 single point of carriers that the clean core traps, in the dipole's cell, with a search for lower electronic states, in our DFT code (576 atoms): 24 s on one H100.", "dielectric-dependent r²SCAN hybrid single point of the defect in the dipole's cell, with a search for lower electronic states, in our DFT code (576 atoms): 29 s on one H100.", "dielectric-dependent r²SCAN hybrid single point of the host alone in the dipole's cell, with a search for lower electronic states, in our DFT code (576 atoms): 36 s on one H100.", "r²SCAN relaxation of the host alone in the perfect supercell, with a search for lower electronic states, in our DFT code (576 atoms): 13 s on one H100.", "r²SCAN relaxation of the defect in the perfect supercell, with a search for lower electronic states, in our DFT code, 11 runs (576 atoms): 15 to 33 s each on one H100.", "HSE06 single point of the defect in the perfect supercell, with a search for lower electronic states, in our DFT code, 3 runs (576 atoms): 23 to 24 s each on one H100.", "HSE06 single point of the host alone in the perfect supercell, with a search for lower electronic states, in our DFT code (576 atoms): 31 s on one H100.", "dielectric-dependent r²SCAN hybrid single point of the defect in the perfect supercell, with a search for lower electronic states, in our DFT code (576 atoms): 34 s on one H100.", "dielectric-dependent r²SCAN hybrid single point of the host alone in the perfect supercell, with a search for lower electronic states, in our DFT code (576 atoms): 41 s on one H100."]}